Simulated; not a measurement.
{"title": "A matched pair for the selective deposition of Mo: Mo(CO)₆, with Si(nPr)(OMe)₃ as the inhibitor, on Mo(110) and on SiO₂", "precursor": "Mo(CO)₆ [hexacarbonylmolybdenum]", "inhibitor": "Si(nPr)(OMe)₃ [trimethoxy(propyl)silane]", "co-reactant": "H₂ [hydrogen]", "series": ["Selective deposition: each precursor, after Si(nPr)(OMe)₃ [trimethoxy(propyl)silane], on two surfaces. The first is bare Mo(110), and the second is amorphous SiO₂ with 4.1 OH per nm²", "Selective deposition: Mo(CO)₆ [hexacarbonylmolybdenum], after each inhibitor, on two surfaces. The first is bare Mo(110), and the second is amorphous SiO₂ with 4.1 OH per nm²"], "method": "Plane-wave PAW DFT, on periodic slabs. Learned potentials quenched any glass and proposed the poses and paths, and r²SCAN+rVV10 refined the lowest, so it gives the structures, bond lengths and charges. The other functionals' energies are single points on those structures, with hybrids only where the slab has a gap. A lower pose or path may exist, and only a few sorts of first reaction were searched. On a layer those were up to three sorts at what is left of the surface, and one attack on the inhibitor.", "known_errors": "Such calculations failed our test of whether they predict a measured selectivity. A kinetic rule, which we fixed beforehand, turned their energies into a call of growth on one surface, on the other, or with no selectivity. It was right for 22 of 50 published cases (44%), where always saying “no selectivity” is right for 25. Of the 25 selective cases it got 6 and had 3 backwards, and it called 9 of the other 25 selective. Where all the functionals agreed it was right for 19 of 38. On 24 further cases it got 11, as does that same guess. This tests the slabs, the energies and that rule together, and says nothing of any one energy's accuracy. The simpler comparisons of rates that are given here weren't tested themselves, and neither they nor the methods' agreement should be read as a forecast of whether or where a film grows. Each surface is one small, ideal patch, which is taken to stay as it is. A rate is that of the most reactive site that was found, however scarce, so a face with few such sites can seem as reactive as one with many. Steps, grain boundaries, dirt, later reactions, the precursor's decomposition in the gas and the growth of nuclei are left out, so a ratio of first steps' rates isn't a film's selectivity. This method's transition states missed our check against measurements: r²SCAN+rVV10 put 18 of 19, mostly of small molecules on silicon and metals, lower against the gas than experiments do, and was off by 0.38 eV on average (76% of their mean size, or 3.7 decades in a rate at 250 °C), and rev-vdW-DF2 by 0.30 eV (59%). A second check judged r²SCAN+rVV10's mean errors by pass marks that we fixed beforehand. Its measurements are mostly of small molecules, and its desorptions mostly of weakly bound ones, near 200 K. The 55 free-energy barriers to desorption from metals were 22% off, mostly too high, which passes, but is no better than guessing one value for all (rev-vdW-DF2 was 30% off, mostly too low, and misses). Without Au and Ag r²SCAN+rVV10's error is 32%, which would miss. The 31 on bare oxides and graphite were 18% off, which passes (rev-vdW-DF2 was 29% off, and misses). The 20 prefactors of desorption were 1.5 decades off, mostly too high, which only just passes, but is no better than guessing one value for all. The 16 free-energy barriers to a first reaction on metals were 26% off, mostly too low, which misses (rev-vdW-DF2 was 26% off, mostly too low, and misses). The 14 free-energy barriers to a layer's decomposition on metals were 51% off, mostly too high, which misses, and is no better than guessing one value for all (rev-vdW-DF2 was 50% off, and misses). The worst was four times too high, in a perfect layer that left its fragments no free site, and 3 more layers gave no value. The 10 chances that a precursor reacts at a collision were 4.2 decades off, too high in 8, which misses, and is no better than guessing one value for all (rev-vdW-DF2 was 4.0 decades off, too high in 8, and misses). About half of those references are our estimates from the dose that saturates a face, whereas the calculation is for its best site. The 12 chances that H₂ or CH₄ reacts at a collision with a metal were 1.6 decades off, too high in 12, which passes (rev-vdW-DF2 was 1.0 decades off, too high in 10, and passes). The 43 full layers' densities were 27% off, which misses. On metals the outcome was right for 42 of 43 molecules that react on heating, and 18 of 27 that leave whole, which misses. Another 5 of its slowest cases hadn't ended. No rate was checked for a precursor of Mo, Ru or Hf, on a native oxide, or for any precursor on a layer. The SiO₂ slab isn't in its lowest form. The values here count from the slab as it was prepared, unless they say otherwise.", "definitions": "Energies are electronic ones, in eV, with no zero-point term. A binding energy, a top and a reaction energy count from the surface and the molecule apart, and are negative where they lie lower. A reaction's top is its highest saddle, or what stands in for one, and its products may lie higher still. Its barrier is that top above the whole molecule's bound state, as it's given. No barrier was searched between that state and the gas or a path's start, so the desorption barrier is taken as the binding's size. A reaction's values are those of the site where its path was followed, and its product may lie lower at another. A table of the fastest reaction's rates takes each method's own fastest at each temperature. But on a layer each reaction's way in from the gas was followed too, and gives the top where it's the harder step. A layer's loss counts from the intact layer, with any co-reactant apart. It's that of one of the better-held molecules, so a weaker one may go sooner, and the last ones later. A method that has no value for it is given r²SCAN+rVV10's in the fates. Those and the uptakes are a freshly dosed layer's, before any co-reactant. A star marks what is bound to the surface, and ·H a molecule or ligand that has taken up a hydrogen.", "rates": {"about": "Rates are by transition-state theory, from each named method's energies on r²SCAN+rVV10's structures, with a value for each temperature. The spread is the range of the methods' logarithms. rev-vdW-DF2 and optB88-vdW are close kin, so their agreement shows little. Gases are ideal, with their translation, rigid rotation, symmetry number and spin. Calculated vibrations are r²SCAN+rVV10's harmonic ones, of the whole molecule and of the surface's light atoms that it engages. A small imaginary one counts as real, and any under 50 cm⁻¹ is raised to that. Estimated vibrations come from a rule of ours, which turns a gas's rigid motions into soft vibrations and is fitted to calculated ones, so their prefactors are only typical ones. On 919 calculated states, most of them outside that fit, it misses the free energy's thermal part by 12% on average (about 13-fold in a rate at 280 °C), and by far more with bulky ligands, so it's shifted to match a like calculated state where there is one. For a bulky precursor that is bonded or reacting on an insulator's layer, that shift instead comes from fits of ours to how tightly its structure is held, made on about 4,000 calculated states. With each face left out in turn, they miss those states' thermal part by 5% on average (about threefold in a rate at 250 °C). They're less sure in the most crowded states, and at a top that is no saddle. On a conductor's layer the same fits are used, and are less sure, since they were made on insulators. They're corrected there by half of their mean miss on the clean face, for that precursor or else for others. Every site is taken to cover 0.2 nm², to match the calculated one, to ignore its neighbours and to trap each molecule that strikes it while it's empty. Desorption follows from that by detailed balance. “At once” marks a constant over kT/h, about 10¹³ s⁻¹, where this theory fails and no spread is given. A reaction's rate is how fast an unreacted site is converted for good, if that were its only reaction. A product can fall back until its by-product leaves, or until a further step uses it up, which is assumed to take a second. Only the time that a site spends unreacted is counted, so a rate can exceed that step's. A layer's group that leaves as a molecule counts as lost only once it's in the gas. An H atom that splits off an arriving molecule on a metal is assumed not to return. The rate includes the wait for a molecule, so it can't exceed the collisions, and methods that all reach that limit may still differ on the barrier. Tunnelling, other conformers and a weakly bound molecule's free gliding are left out, so the spread isn't the whole error. These are single steps on an ideal face, and not rates of growth.", "celsius": [150, 250, 350], "pressures_Pa": {"precursor": 10, "inhibitor": 100, "co-reactant": 100}}, "surfaces": {"Mo(110)": {"is": "bare Mo(110)", "work_function_eV": {"r²SCAN+rVV10": 4.74}}, "SiO₂": {"is": "amorphous SiO₂ with 4.1 OH per nm²", "note": "This is one patch of 1.5 nm² of one glass, whose sites differ from each other and from other patches'. It has strained small rings, and hollows about 5 Å deep.", "slab's_band_edges_from_the_vacuum_eV": {"r²SCAN+rVV10": {"highest_filled": -8.15, "lowest_empty": -1.93}, "HSE06-D3(BJ)": {"highest_filled": -9.09, "lowest_empty": -1.75}}}}, "precursor_on_the_clean_surfaces": {"Mo(110)": {"cell": "1.12 nm², 64 atoms before the gas, 3×3 k-points and 540 eV", "doubts": ["Some of these results are doubtful; see the notes after them."], "whole_molecule": {"held_by": "9 bonds between its C and the face's Mo, 4 bonds between its Mo and the face's Mo and 5 bonds between its O and the face's Mo", "shortest_distances_Å": {"its C to the face's Mo": 2.02, "its Mo to the face's Mo": 2.69, "its O to the face's Mo": 2.12}, "its_most_stretched_bond": "Mo–C, by 22%", "bader_charge_of_the_bound_molecule_e": -3.18, "binding_energy_eV": {"r²SCAN+rVV10": -5.35, "rev-vdW-DF2": -4.77, "optB88-vdW": -4.51, "spread": "0.84 eV (16%)"}, "vibrations": "calculated", "desorption": {"log10_prefactor_per_second_at_250_C": 20.0, "log10_rate_constant_per_second": {"r²SCAN+rVV10": [-44.3, -32.0, -23.7], "rev-vdW-DF2": [-37.4, -26.4, -19.0], "optB88-vdW": [-34.3, -23.9, -16.9], "spread": [10.0, 8.1, 6.8]}}}, "fastest_reaction_by_r²SCAN+rVV10_at_250_C": {"equation": "Mo(CO)₆ → Mo(CO)₅* + CO*", "doubts": ["Some of these results are doubtful; see the notes after them."], "sort": "scission of its Mo–CO bond", "lengths_at_its_top_Å": {"Mo–C, parting": 2.7}, "bader_charge_of_the_gas's_atoms_at_its_end_e": -3.06, "reaction_energy_eV": {"r²SCAN+rVV10": -5.92, "rev-vdW-DF2": -5.3, "optB88-vdW": -5.03, "spread": "0.89 eV (15%)"}, "vibrations": "calculated", "log10_prefactor_per_second_at_250_C": 12.5, "notes_on_the_results": {"doubts": ["One of its bonds parts where no saddle was located, so its saddle is that of another stage.", "Its reaction energy is that of a lower form of the product, to which no way was calculated."]}}, "notes_on_the_results": {"doubts": ["The bound molecule has a bond far longer than in the gas (Mo–C, by 22%), so it's only loosely called whole."]}}, "SiO₂": {"whole_molecule": {"held_by": "2 hydrogen bonds between its O and the face's H", "shortest_distances_Å": {"its O to the face's H": 1.9}, "bader_charge_of_the_bound_molecule_e": 0.0, "binding_energy_eV": {"r²SCAN+rVV10": -0.76, "rev-vdW-DF2": -0.64, "optB88-vdW": -0.95, "HSE06-D3(BJ)": -0.89, "ωB97M-V": -0.78, "spread": "0.31 eV (41%)"}, "vibrations": "calculated", "desorption": {"log10_prefactor_per_second_at_250_C": 17.6, "log10_rate_constant_per_second": {"r²SCAN+rVV10": [9.9, 11.4, 12.3], "rev-vdW-DF2": [11.3, 12.5, "at once"], "optB88-vdW": [7.5, 9.5, 10.8], "HSE06-D3(BJ)": [8.3, 10.1, 11.3], "ωB97M-V": [9.6, 11.1, 12.2], "spread": [3.8, 3.0, null]}}}, "fastest_reaction_by_r²SCAN+rVV10_at_250_C": {"equation": "Mo(CO)₆ → Mo(CO)₅* + CO", "sort": "loss of its CO to the gas", "lengths_at_its_top_Å": {"Mo–C, parting": 3.02, "Mo–O, forming": 2.88}, "reaction_energy_with_the_by_product_in_the_gas_eV": {"r²SCAN+rVV10": 0.25, "rev-vdW-DF2": 0.41, "optB88-vdW": 0.06, "HSE06-D3(BJ)": 0.16, "ωB97M-V": 0.05, "spread": "0.36 eV (144%)"}, "desorption_barrier_of_the_by_product_eV": {"r²SCAN+rVV10": 0.11, "rev-vdW-DF2": 0.09, "optB88-vdW": 0.14, "HSE06-D3(BJ)": 0.12, "ωB97M-V": 0.11, "spread": "0.05 eV (45%)"}, "vibrations": "calculated", "log10_prefactor_per_second_at_250_C": 13.3}}}, "inhibitor_on_the_clean_surfaces": {"Mo(110)": {"cell": "1.12 nm², 64 atoms before the gas, 3×3 k-points and 540 eV", "doubts": ["Some of these results are doubtful; see the notes after them."], "whole_molecule": {"held_by": "2 bonds between its Si and the face's Mo and 4 bonds between its O and the face's Mo", "shortest_distances_Å": {"its Si to the face's Mo": 2.6, "its O to the face's Mo": 2.15}, "its_most_stretched_bond": "Si–O, by 22%", "bader_charge_of_the_bound_molecule_e": -0.93, "binding_energy_eV": {"r²SCAN+rVV10": -2.03, "rev-vdW-DF2": -1.76, "optB88-vdW": -1.78, "spread": "0.27 eV (13%)"}, "vibrations": "calculated", "desorption": {"log10_prefactor_per_second_at_250_C": 21.5, "log10_rate_constant_per_second": {"r²SCAN+rVV10": [-2.1, 2.4, 5.5], "rev-vdW-DF2": [1.1, 5.0, 7.6], "optB88-vdW": [0.9, 4.8, 7.5], "spread": [3.2, 2.6, 2.1]}}}, "fastest_reaction_by_r²SCAN+rVV10_at_250_C": {"equation": "Si(nPr)(OMe)₃ → Si(nPr)(OMe)₂* + OMe*", "doubts": ["Some of these results are doubtful; see the notes after them."], "sort": "scission of its Si–OMe bond", "lengths_at_its_top_Å": {"Si–O, parting": 2.57}, "bader_charge_of_the_gas's_atoms_at_its_end_e": -1.19, "reaction_energy_eV": {"r²SCAN+rVV10": -3.01, "rev-vdW-DF2": -2.73, "optB88-vdW": -2.78, "spread": "0.28 eV (9%)"}, "vibrations": "calculated", "notes_on_the_results": {"doubts": ["Another proposed path, which might be lower, came to nothing in DFT.", "Its reaction energy is that of a lower form of the product, to which no way was calculated."]}}, "other_reactions": [{"equation": "Si(nPr)(OMe)₃ → SiC₅H₁₃O₂* + CH₂O* + H*, in which further bonds part too", "doubts": ["Some of these results are doubtful; see the notes after them."], "r²SCAN+rVV10": {"reaction_energy_eV": -3.41}, "notes_on_the_results": {"doubts": ["Bonds other than its own changed too, and the energies include that.", "Its reaction energy is that of a lower form of the product, to which no way was calculated."]}}], "notes_on_the_results": {"doubts": ["The bound molecule has a bond far longer than in the gas (Si–O, by 22%), so it's only loosely called whole."]}}, "SiO₂": {"whole_molecule": {"held_by": "2 hydrogen bonds between its O and the face's H", "shortest_distances_Å": {"its O to the face's H": 1.68}, "bader_charge_of_the_bound_molecule_e": 0.07, "binding_energy_eV": {"r²SCAN+rVV10": -1.42, "rev-vdW-DF2": -1.36, "optB88-vdW": -1.7, "HSE06-D3(BJ)": -1.54, "ωB97M-V": -1.47, "spread": "0.34 eV (24%)"}, "vibrations": "calculated", "desorption": {"log10_prefactor_per_second_at_250_C": 20.5, "log10_rate_constant_per_second": {"r²SCAN+rVV10": [4.8, 7.8, 9.9], "rev-vdW-DF2": [5.6, 8.5, 10.4], "optB88-vdW": [1.5, 5.2, 7.6], "HSE06-D3(BJ)": [3.4, 6.7, 8.9], "ωB97M-V": [4.3, 7.4, 9.5], "spread": [4.1, 3.3, 2.8]}}}, "fastest_reaction_by_r²SCAN+rVV10_at_250_C": {"equation": "O–H* + Si(nPr)(OMe)₃ → O–Si(nPr)(OMe)₂* + MeOH", "sort": "exchange of its OMe with the face's O–H", "lengths_at_its_top_Å": {"O–H, parting": 1.36, "Si–O, parting": 1.78, "H–O, forming": 1.08, "Si–O, forming": 2.09}, "reaction_energy_with_the_by_product_in_the_gas_eV": {"r²SCAN+rVV10": -0.9, "rev-vdW-DF2": -0.85, "optB88-vdW": -1.02, "HSE06-D3(BJ)": -1.0, "ωB97M-V": -0.91, "spread": "0.17 eV (19%)"}, "desorption_barrier_of_the_by_product_eV": {"r²SCAN+rVV10": 0.4, "rev-vdW-DF2": 0.32, "optB88-vdW": 0.43, "HSE06-D3(BJ)": 0.33, "ωB97M-V": 0.39, "spread": "0.11 eV (27%)"}, "vibrations": "calculated", "log10_prefactor_per_second_at_250_C": 12.0}}}, "inhibitor_layers": {"Mo(110)": {"form": "a layer of SiC₅H₁₃O₂ and CH₂O from Si(nPr)(OMe)₃, held by Si–Mo and O–Mo bonds (Si(nPr)(OMe)₃ → SiC₅H₁₃O₂* + CH₂O* + ½ H₂)", "doubts": ["Some of these results are doubtful; see the notes after them."], "molecules_in_the_cell": 3, "molecules_per_nm2": 2.0, "height_Å": 6.0, "bonds_to_the_face_of_its_largest_fragment": {"Si–Mo": {"for_each_molecule": 1.0, "mean_Å": 2.5}, "O–Mo": {"for_each_molecule": 1.7, "mean_Å": 2.25}}, "share_of_the_face_hidden_from_above": 0.97, "widest_opening_from_above_Å": 0.8, "widest_opening_with_one_missing_Å": 4.0, "energy_of_adding_the_first_eV": {"r²SCAN+rVV10": -2.9, "rev-vdW-DF2": -2.66, "optB88-vdW": -2.62, "spread": "0.28 eV (10%)"}, "loss_by_heat": {"equation": "C₅H₁₃O₂Si* → C₃H₇* + C₂H₆O₂Si*", "doubts": ["Some of these results are doubtful; see the notes after them."], "reaction_energy_eV": {"r²SCAN+rVV10": 0.28, "rev-vdW-DF2": 0.32, "optB88-vdW": 0.47, "spread": "0.19 eV (68%)"}, "vibrations": "calculated and estimated", "log10_rate_of_crossing_its_top_per_molecule_per_second": {"r²SCAN+rVV10": [3.3, 5.1, 6.4], "rev-vdW-DF2": [3.5, 5.3, 6.6], "optB88-vdW": [2.2, 4.3, 5.7], "spread": [1.3, 1.0, 0.9]}, "notes_on_the_results": {"doubts": ["By r²SCAN+rVV10 at 250 °C its product mostly falls back, so its rate of crossing is an upper limit on its decomposing by this path.", "A stretch of its way has no located saddle, and a higher one may lie there.", "In C₅H₁₃O₂Si* → C₃H₇* + C₂H₆O₂Si* nothing was followed to the gas. Its products lie where the path ended, which may be far above their lowest places. So the molecule may decompose nearly as fast as it crosses that top.", "Its molecules also rest on the face by a fully bonded N, O or S. Scissions at that atom weren't searched, so the layer may go far sooner than this."]}}, "loss_by_H₂": {"equation": "C₅H₁₃O₂Si* + H₂ → C₅H₁₄O₂Si + H*", "doubts": ["An estimate of a top's vibrations is raised by 0.07 eV at 500 K, which is the median excess of the calculated ones in like losses.", "Some of these results are doubtful; see the notes after them."], "reaction_energy_with_the_by_product_in_the_gas_eV": {"r²SCAN+rVV10": 1.07, "rev-vdW-DF2": 1.0, "optB88-vdW": 1.25, "spread": "0.25 eV (23%)"}, "vibrations": "calculated and estimated", "log10_rate_per_molecule_per_second": {"r²SCAN+rVV10": [-9.4, -6.3, -4.6], "rev-vdW-DF2": [-8.6, -6.1, -4.5], "optB88-vdW": [-8.5, -6.0, -4.4], "spread": [0.9, 0.3, 0.2]}, "notes_on_the_results": {"doubts": ["Its top has no imaginary vibration among the atoms that were moved, so it's very flat, or needs more of the face to move.", "Its saddle is very loose, or another motion's.", "A path with a saddle 1.15 eV lower was passed over, for its poorer product or its other stages.", "The layer is crowded, in that its weakest molecule gains 1.0 eV less than a lone one in r²SCAN+rVV10. Any one molecule's loss can relieve that, so a fast loss may only thin the layer."]}}, "notes_on_the_results": {"doubts": ["A lone molecule's first product reacted further as DFT relaxed it, and the layer is of what it became. In a crowded layer that might not happen.", "The program warned of the cell with 4 molecules (density in vacuum)."]}}, "SiO₂": {"form": "a layer of SiC₅H₁₃O₂ from Si(nPr)(OMe)₃, held by Si–O bonds, in place of some of the face's H (Si(nPr)(OMe)₃ + H* → SiC₅H₁₃O₂* + CH₄O)", "molecules_in_the_cell": 4, "molecules_per_nm2": 2.8, "height_Å": 4.7, "bonds_to_the_face": {"Si–O": {"for_each_molecule": 1.0, "mean_Å": 1.64}}, "hydrogen_bonds": {"the face's O–H to its O": {"for_each_molecule": 0.2, "mean_Å": 1.66}}, "share_of_the_face_hidden_from_above": 0.97, "widest_opening_from_above_Å": 0.7, "face's_protons_left_in_the_cell": {"O–H": 2}, "energy_of_adding_the_first_eV": {"r²SCAN+rVV10": -0.97, "rev-vdW-DF2": -0.94, "optB88-vdW": -1.12, "HSE06-D3(BJ)": -1.1, "ωB97M-V": -1.0, "spread": "0.18 eV (19%)"}, "loss_by_heat": {"equation": "C₅H₁₃O₂Si* + H* → C₃H₈ + C₂H₆O₂Si*", "doubts": ["The step C₅H₁₃O₂Si* + H* → C₃H₈ + C₂H₆O₂Si* uses up a cell's 2 remaining acidic H, so by itself it can take at most 2 of its 4 molecules, and only thins the layer.", "Some of these results are doubtful; see the notes after them."], "reaction_energy_with_the_by_product_in_the_gas_eV": {"r²SCAN+rVV10": -0.63, "rev-vdW-DF2": -0.66, "optB88-vdW": -0.49, "HSE06-D3(BJ)": -0.66, "ωB97M-V": -0.55, "spread": "0.17 eV (27%)"}, "vibrations": "calculated", "log10_rate_per_molecule_per_second": {"r²SCAN+rVV10": [-17.2, -11.5, -7.6], "rev-vdW-DF2": [-16.5, -10.9, -7.1], "optB88-vdW": [-17.7, -11.9, -8.0], "HSE06-D3(BJ)": [-17.9, -12.1, -8.1], "ωB97M-V": [-19.4, -13.3, -9.1], "spread": [2.9, 2.4, 2.0]}, "notes_on_the_results": {"doubts": ["A stretch of its way has no located saddle, and a higher one may lie there.", "The step C₅H₁₃O₃Si* + H* → C₅H₁₄O₃Si uses up a cell's 2 remaining acidic H, so by itself it can take at most 2 of its 4 molecules, and only thins the layer.", "The layer is crowded, in that its weakest molecule gains 0.3 eV less than a lone one in r²SCAN+rVV10. Any one molecule's loss can relieve that, so a fast loss may only thin the layer."]}}, "loss_by_H₂": {"equation": "C₅H₁₃O₂Si* + H₂ → C₅H₁₄O₂Si + H*", "doubts": ["Some of these results are doubtful; see the notes after them."], "reaction_energy_with_the_by_product_in_the_gas_eV": {"r²SCAN+rVV10": 2.1, "rev-vdW-DF2": 1.87, "optB88-vdW": 2.33, "HSE06-D3(BJ)": 1.99, "ωB97M-V": 2.19, "spread": "0.46 eV (22%)"}, "vibrations": "calculated", "log10_rate_per_molecule_per_second": {"r²SCAN+rVV10": [-28.0, -22.1, -18.1], "rev-vdW-DF2": [-27.4, -21.6, -17.6], "optB88-vdW": [-28.2, -22.2, -18.2], "HSE06-D3(BJ)": [-28.0, -22.1, -18.0], "ωB97M-V": [-29.0, -22.9, -18.7], "spread": [1.6, 1.3, 1.1]}, "notes_on_the_results": {"doubts": ["This is of H₂'s binding. No bound state of the whole molecule was found.", "The layer is crowded, in that its weakest molecule gains 0.3 eV less than a lone one in r²SCAN+rVV10. Any one molecule's loss can relieve that, so a fast loss may only thin the layer."]}}, "notes_on_the_results": {"doubts": ["By r²SCAN+rVV10 this form wouldn't be taken up in 100 s at 100 Pa and then stay for a second, between 100 and 300 °C, so the layer may not form."]}}}, "precursor_on_a_full_layer": {"Mo(110)": {"note": "These take the layer as given, though r²SCAN+rVV10 doesn't show it to stay at 150 or 250 or 350 °C.", "cell": "1.54 nm², with 163 atoms in the slab and its layer, 2×2 k-points and a cutoff of 540 eV", "whole_molecule": {"held_by": "no bond or hydrogen bond, going by distances", "shortest_distances_Å": {"its O to an inhibitor's H": 2.38}, "height_of_its_Mo_above_the_undisturbed_layer's_highest_heavy_atom_Å": 1.8, "bader_charge_of_the_bound_molecule_e": -0.04, "binding_energy_eV": {"r²SCAN+rVV10": -0.56, "rev-vdW-DF2": -0.47, "optB88-vdW": -0.72, "spread": "0.25 eV (45%)"}, "vibrations": "estimated", "desorption": {"log10_prefactor_per_second_at_250_C": 16.4, "log10_rate_constant_per_second": {"r²SCAN+rVV10": [11.1, 12.1, 12.8], "rev-vdW-DF2": [12.1, 12.9, "at once"], "optB88-vdW": [9.2, 10.6, 11.5], "spread": [2.9, 2.3, null]}}}}, "SiO₂": {"note": "These take the layer as given, though r²SCAN+rVV10 doesn't show it to stay at 150 or 250 or 350 °C.", "doubts": ["Some of these results are doubtful; see the notes after them."], "whole_molecule": {"held_by": "no bond or hydrogen bond, going by distances", "shortest_distances_Å": {"its O to an inhibitor's H": 2.47}, "height_of_its_Mo_above_the_undisturbed_layer's_highest_heavy_atom_Å": 2.2, "bader_charge_of_the_bound_molecule_e": -0.02, "binding_energy_eV": {"r²SCAN+rVV10": -0.47, "rev-vdW-DF2": -0.45, "optB88-vdW": -0.65, "HSE06-D3(BJ)": -0.52, "ωB97M-V": -0.48, "spread": "0.20 eV (43%)"}, "vibrations": "estimated", "desorption": {"log10_prefactor_per_second_at_250_C": 16.4, "log10_rate_constant_per_second": {"r²SCAN+rVV10": [12.1, 13.0, "at once"], "rev-vdW-DF2": [12.3, "at once", "at once"], "optB88-vdW": [10.0, 11.2, 12.1], "HSE06-D3(BJ)": [11.5, 12.5, 13.1], "ωB97M-V": [12.0, 12.9, "at once"], "spread": [2.3, null, null]}}}, "fastest_reaction_by_r²SCAN+rVV10_at_250_C": {"equation": "[C₅H₁₃O₂Si]* + Mo(CO)₆ → [C₅H₁₃O₂Si]Mo(CO)₅* + CO, where the inhibitor's group is in square brackets", "doubts": ["Its by-product was started where a simple model of dispersion holds it well, so it may bind more strongly elsewhere on the surface."], "sort": "an attack at a lone pair of the inhibitor's O", "lengths_at_its_top_Å": {"Mo–C, parting": 3.04, "Mo–O, forming": 2.97}, "reaction_energy_with_the_by_product_in_the_gas_eV": {"r²SCAN+rVV10": 0.8, "rev-vdW-DF2": 0.96, "optB88-vdW": 0.71, "HSE06-D3(BJ)": 0.84, "ωB97M-V": 0.6, "spread": "0.36 eV (45%)"}, "desorption_barrier_of_the_by_product_eV": {"r²SCAN+rVV10": 0.14, "rev-vdW-DF2": 0.13, "optB88-vdW": 0.21, "HSE06-D3(BJ)": 0.15, "ωB97M-V": 0.15, "spread": "0.08 eV (57%)"}, "vibrations": "estimated", "log10_prefactor_per_second_at_250_C": 12.4}, "notes_on_the_results": {"doubts": ["D3's coefficients for Mo switch near these structures, by a step of about 0.08 eV for each such atom, so HSE06-D3(BJ)'s values are less sure."]}}}, "precursor_on_a_layer_with_one_molecule_missing": {"Mo(110)": {"note": "These take the layer as given, though r²SCAN+rVV10 doesn't show it to stay at 150 or 250 or 350 °C.", "cell": "1.54 nm², with 138 atoms in the slab and its layer, 2×2 k-points and a cutoff of 540 eV", "doubts": ["Some of these results are doubtful; see the notes after them."], "not_searched": ["No further reaction was searched, since in the learned potential the precursor reacts freely with the face itself."], "whole_molecule": {"held_by": "bonding of its C to the face's Mo, bonding of its O to the face's Mo and bonding of its Mo to the face's Mo", "shortest_distances_Å": {"its C to the face's Mo": 2.11}, "height_of_its_Mo_above_the_undisturbed_layer's_highest_heavy_atom_Å": -2.8, "bader_charge_of_the_bound_molecule_e": -3.62, "binding_energy_eV": {"r²SCAN+rVV10": -5.55, "rev-vdW-DF2": -4.97, "optB88-vdW": -4.8, "spread": "0.75 eV (14%)"}, "vibrations": "estimated", "desorption": {"log10_prefactor_per_second_at_250_C": 20.3, "log10_rate_constant_per_second": {"r²SCAN+rVV10": [-45.3, -32.7, -24.2], "rev-vdW-DF2": [-38.3, -27.1, -19.5], "optB88-vdW": [-36.3, -25.5, -18.2], "spread": [9.0, 7.2, 6.0]}}}, "notes_on_the_results": {"doubts": ["It counts as whole here, but has taken so much charge from the surface that it has all but reacted.", "The search moved inhibitors by up to 3.0 Å across the face, and the energies include that. No barrier to those moves was calculated, so the layer may block more than this shows."]}}, "SiO₂": {"note": "These take the layer as given, though r²SCAN+rVV10 doesn't show it to stay at 150 or 250 or 350 °C.", "whole_molecule": {"held_by": "no bond or hydrogen bond, going by distances", "shortest_distances_Å": {"its C to the face's O": 2.87}, "height_of_its_Mo_above_the_undisturbed_layer's_highest_heavy_atom_Å": -0.8, "bader_charge_of_the_bound_molecule_e": -0.04, "binding_energy_eV": {"r²SCAN+rVV10": -0.74, "rev-vdW-DF2": -0.56, "optB88-vdW": -0.93, "HSE06-D3(BJ)": -0.75, "ωB97M-V": -0.76, "spread": "0.37 eV (50%)"}, "vibrations": "estimated", "desorption": {"log10_prefactor_per_second_at_250_C": 16.4, "log10_rate_constant_per_second": {"r²SCAN+rVV10": [9.0, 10.4, 11.4], "rev-vdW-DF2": [11.0, 12.1, 12.8], "optB88-vdW": [6.7, 8.6, 9.8], "HSE06-D3(BJ)": [8.8, 10.3, 11.3], "ωB97M-V": [8.7, 10.2, 11.2], "spread": [4.3, 3.5, 3.0]}}}, "fastest_reaction_by_r²SCAN+rVV10_at_250_C": {"equation": "Mo(CO)₆ → Mo(CO)₅* + CO", "doubts": ["Its by-product was started where a simple model of dispersion holds it well, so it may bind more strongly elsewhere on the surface."], "sort": "loss of its CO to the gas", "lengths_at_its_top_Å": {"Mo–C, parting": 2.8, "Mo–O, forming": 2.71}, "reaction_energy_with_the_by_product_in_the_gas_eV": {"r²SCAN+rVV10": 0.14, "rev-vdW-DF2": 0.34, "optB88-vdW": -0.04, "HSE06-D3(BJ)": 0.16, "ωB97M-V": -0.01, "spread": "0.38 eV (271%)"}, "desorption_barrier_of_the_by_product_eV": {"r²SCAN+rVV10": 0.14, "rev-vdW-DF2": 0.13, "optB88-vdW": 0.2, "HSE06-D3(BJ)": 0.15, "ωB97M-V": 0.15, "spread": "0.07 eV (50%)"}, "vibrations": "calculated and estimated", "log10_prefactor_per_second_at_250_C": 11.7}, "other_reactions": [{"equation": "[C₅H₁₃O₂Si]* + Mo(CO)₆ → [C₅H₁₃O₂Si]Mo(CO)₅* + CO, where the inhibitor's group is in square brackets", "r²SCAN+rVV10": {"reaction_energy_with_the_by_product_in_the_gas_eV": 0.6}}]}}, "comparison": {"about": "These are calculated steps on ideal slabs, and no forecast of whether or where a film grows, even where the methods agree. A rule that we built on such steps called 22 of 50 published cases of selective deposition rightly (44%), where always saying “no selectivity” gets 25. What follows comes from the same states as the rates above. The precursor's uptake is how often an empty site gains it for at least a second. Where the bound molecule stays that long, every collision is assumed to count, less any that a calculated saddle before that state turns back. Otherwise it's the collisions times the chance of its likeliest reaction that leaves its central atom there. It has a range where a product can fall back or carry that atom off, or where the whole molecule, if it ignored its neighbours, would fill most sites but leaves within a second, as the further step that uses that state up takes a second or no time. Where r²SCAN+rVV10 has a by-product leave within that second, its calculated exit is the further step, and gives no range. By our own criterion the inhibitor stays where a lone molecule takes the layer's form within 100 s at 100 Pa, and then can't return to the gas within a second. A form that loses an H to a metal, or an acidic one to a bare metallic nitride's N or a metal's adsorbed O (whose hop to the metal is assumed), stays instead unless it's over 0.2 eV uphill in free energy, with that H adsorbed or gone as H₂ at 0.1 Pa, and always where we lack the H's energy. The layer is then taken to be complete, unless heat removes one of its molecules, or takes one over the top of a scission on a metal (other than a β hydrogen's), within a second, which may only thin it, and the precursor then has no rate. Nor has it where a form that wouldn't last crosses such a top, or loses one of two fragments other than H, sooner than it returns to the gas. Otherwise, where no form stays the surface is taken to be clean, though a few molecules may still break there, and where only another form does, whose layer wasn't calculated, the precursor has no rate. A layer is full by our own cut-off on what a further molecule gains, and a missing molecule's site is as it was before the inhibitor came. Further bonds, cross-links and reactions of a molecule's leftover ligands are left out, and only a few sorts of loss were searched. A form that has given off a by-product is assumed not to return, though on a hydroxylated oxide it might, by taking a neighbouring OH's proton.", "the_inhibitor's_fate": {"Mo(110)": {"note": "These leave out a possible way of decomposing, which wasn't searched.", "r²SCAN+rVV10": ["thins or decomposes", "thins or decomposes", "thins or decomposes"], "rev-vdW-DF2": ["thins or decomposes", "thins or decomposes", "thins or decomposes"], "optB88-vdW": ["thins or decomposes", "thins or decomposes", "thins or decomposes"]}, "SiO₂": {"r²SCAN+rVV10": ["reacts too slowly to stay", "reacts too slowly to stay", "reacts too slowly to stay"], "rev-vdW-DF2": ["reacts too slowly to stay", "reacts too slowly to stay", "reacts too slowly to stay"], "optB88-vdW": ["reacts too slowly to stay", "stays", "stays"], "HSE06-D3(BJ)": ["reacts too slowly to stay", "reacts too slowly to stay", "reacts too slowly to stay"], "ωB97M-V": ["reacts too slowly to stay", "reacts too slowly to stay", "reacts too slowly to stay"]}}, "log10_of_the_precursor's_uptake_on_Mo(110)_over_that_on_SiO₂": {"without the inhibitor": {"r²SCAN+rVV10": [9.9, 8.8, 8.1], "rev-vdW-DF2": [11.6, 10.3, 9.3], "optB88-vdW": [7.1, 6.6, 6.2], "spread": [4.5, 3.7, 3.1]}}, "at_250_C": {"the inhibitor": "By r²SCAN+rVV10, on Mo(110) the inhibitor thins or decomposes, and on SiO₂ it reacts too slowly to stay. On Mo(110) heat breaks up a better-held molecule of the layer in very roughly 10^-5 s (C₅H₁₃O₂Si* → C₃H₇* + C₂H₆O₂Si*, +0.3 eV), though its fragments may rejoin. What that leaves can differ from the calculated gap. On Mo(110) the layer is of what a lone molecule went on to become (Si(nPr)(OMe)₃ → SiC₅H₁₃O₂* + CH₂O* + ½ H₂) after scission of one of its C–H bonds, which might not happen in a crowd. On SiO₂ the inhibitor would react in about 10^3.2 s, so a longer dose or a slightly lower barrier would leave some of it. By optB88-vdW, on SiO₂ it stays.", "without the inhibitor": "By r²SCAN+rVV10, on Mo(110) the precursor binds by 5.4 eV and stays, and is assumed to be taken up at every collision, which is an upper limit, as any barrier on its way in is left out. On Mo(110) its bound state already has a bond far longer than in the gas, and so is partly reacted. On SiO₂ the precursor is taken up by reacting (Mo(CO)₆ → Mo(CO)₅* + CO), at about 10^-5 s⁻¹. Its calculated uptake is at least tenfold faster on Mo(110) by all 3 methods."}}, "run_times": {"about": "Measured hours of all the calculations that this pair draws on, most of which other records share. A card is a GPU.", "programs": ["dft", "dft", "PET-MAD-S 1.6.0", "simple-dftd3 1.7"], "r²SCAN+rVV10": {"core_hours": 1983.75, "card_hours": 0.33}, "rev-vdW-DF2": {"core_hours": 258.23}, "optB88-vdW": {"core_hours": 212.07}, "HSE06-D3(BJ)": {"core_hours": 2.97, "card_hours": 0.22}, "ωB97M-V": {"core_hours": 17.21, "card_hours": 0.45}, "searches, and other runs": {"core_hours": 652.18, "card_hours": 0.21}}}